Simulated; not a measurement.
{"formula": "In3Te3I", "space_group": "Pnma", "property": "electric field gradients and quadrupole couplings", "method": {"name": "r²SCAN+rVV10", "program": "dft", "known_error": "In our tests on 74 crystals, 83 quadrupole couplings of various elements lay typically 10% from the measured ones, and within 25% four times in five, though small ones can be far off."}, "notes": ["The gradients are for atoms at rest. Vzz is the tensor's principal value of largest size. A coupling is the size of eQVzz/h, for the isotope's tabulated quadrupole moment Q (Stone, IAEA, INDC(NDS)-0833, 2021). A site's number counts its element's sites in the structure's order.", "Spin–orbit coupling is left out, which can move the gradients at and beside In, Te and I. In our tests it moved some heavy elements' by next to nothing, and Bi's in Bi₂Se₃ by over half.", "The remaining notes are on the crystal's structure and ground state.", "The gap in r²SCAN+rVV10 is typically 20 to 30% too narrow, by our tests.", "With spin–orbit coupling a gap in r²SCAN+rVV10 is usually too narrow, so it needn't be nearer the real one than the gap without."], "caution": "Some of these results are doubtful; see the notes after them.", "values": {"sites": {"In1": {"Vzz_1e21_V_per_m2": -11.2, "asymmetry": 0.05, "isotope": "115In", "quadrupole_coupling_size_MHz": 208, "highest_NQR_line_MHz": 34.7}, "In2": {"Vzz_1e21_V_per_m2": -2.62, "asymmetry": 0.21, "isotope": "115In", "quadrupole_coupling_size_MHz": 48.8, "highest_NQR_line_MHz": 8.11}, "In3": {"Vzz_1e21_V_per_m2": -10.6, "asymmetry": 0.31, "isotope": "115In", "quadrupole_coupling_size_MHz": 199, "highest_NQR_line_MHz": 32.8}, "Te1": {"Vzz_1e21_V_per_m2": -9.74, "asymmetry": 0.12}, "Te2": {"Vzz_1e21_V_per_m2": -11.5, "asymmetry": 1.0}, "Te3": {"Vzz_1e21_V_per_m2": 9.06, "asymmetry": 0.66}, "I": {"Vzz_1e21_V_per_m2": 54.3, "asymmetry": 0.15, "Vzz_axis": "towards a neighbouring In", "isotope": "127I", "quadrupole_coupling_size_MHz": 903, "highest_NQR_line_MHz": 270}}}, "structure": {"cell": {"a": 11.728, "b": 4.323, "c": 20.118}, "sites": [["In", "4c", 0.0554, 0.25, 0.1055], ["In", "4c", 0.1528, 0.25, 0.6326], ["In", "4c", 0.1793, 0.25, 0.9872], ["Te", "4c", 0.0891, 0.25, 0.8565], ["Te", "4c", 0.1598, 0.25, 0.4929], ["Te", "4c", 0.2404, 0.25, 0.1983], ["I", "4c", 0.4303, 0.25, 0.8273]], "relaxed_in": "r²SCAN+rVV10", "starting_structure": "a measured one from the Crystallography Open Database"}, "ground_state": {"method": "r²SCAN+rVV10", "program": "dft", "energy_above_hull_meV_per_atom": 0, "magnetic_order": "none"}, "notes_on_the_results": {"notes": ["Among the atoms of I, Vzz lies along 2 different directions.", "By Löwdin's projections, I's p orbital along the axis of Vzz holds 1.51 electrons, and the two across it 1.90 each on average. These counts move charge from anions to cations, so they compare only between sites with like neighbours, and to about 0.03 electron. In our tests such counts followed large changes of a gradient, but not always those of about 10%.", "Where the asymmetry is near 1, Vzz's sign and axis say little.", "The remaining notes are on the crystal's structure and ground state.", "The ground state's band edges weren't searched for again with spin–orbit coupling, so its gap with that may be too wide."]}, "run_times": {"this_property": ["r²SCAN+rVV10 single point with electric field gradients (28 atoms, 42 k-points): 31 s on 16 vCPUs (AMD EPYC).", "r²SCAN+rVV10 single point (28 atoms, 42 k-points): 60 s on 16 vCPUs (AMD EPYC).", "Together these used 24 vCPU-minutes."]}}